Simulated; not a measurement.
{"formula": "Ba6RhN", "space_group": "C2/m", "property": "orbital make-up of the electronic states", "method": {"name": "r²SCAN+rVV10, with Löwdin's projections of the states", "program": "our DFT code", "known_error": "In our tests on 61 crystals, our DFT code and VASP agreed within 0.05 eV on a centre and 1 point on a share nine times in ten, but another choice of orbitals often changes a share by 10 to 60% of itself, and typically moves a centre by 0.1 eV, or by 0.3 for an early metal's d and 0.7 for a metal's p."}, "notes": ["Our DFT code projects the states on free atoms' orbitals, made orthogonal by Löwdin's method, and our own script averages over energy, so counts and shares are approximate.", "A shell's centre is the mean energy of the middle 80% of its filled states, over all its element's atoms, and its marks are the means around their 10% and 90% points. Its count includes its share of the bonds, so a formally empty shell has one too.", "What a shell has below the lowest energy that is counted, as in the 2s bands of N, O and F, is left out, so its count can be short.", "Energies are from the Fermi level, and states are counted down to −12 eV, or −17 for Ba 5p. A shell may have gaps between its marks, so its centre is a mean and needn't be a level. Weight in a distant band can pull a mark far out, and the centre too.", "Densities of states are of both spins, and are converged to about 5%, except beside narrow peaks and in dips. Those at the Fermi level are averaged over about 0.1 eV, so beside a steep edge they take in its tail.", "The rest of the states lies in shells that aren't named, such as most elements' outer s, or in no orbital, as between the atoms. Most metals' empty p shells aren't projected on, so their neighbours' counts and shares take in part of that weight.", "The empty d shell of Ba is projected on for the shares, and not for the counts.", "The d shell of Ba is wide enough to take in part of the neighbours' states, so its weight at the Fermi level can be too high.", "These states are calculated without spin–orbit coupling, which would split Ba 5p."], "values": {"filled_shells": {"Ba 5p": {"electrons_per_atom": 6.0, "centre_eV": -14.15, "lower_mark_eV": -14.6, "upper_mark_eV": -13.7}, "Rh 4d": {"electrons_per_atom": 9.1, "centre_eV": -1.93, "lower_mark_eV": -2.2, "upper_mark_eV": -1.6}, "N 2p": {"electrons_per_atom": 4.7, "centre_eV": -2.02, "lower_mark_eV": -2.4, "upper_mark_eV": -1.3}}, "states_at_the_fermi_level_per_eV_per_atom": 0.54, "mean_states_per_eV_per_atom_in_ranges_from_the_fermi_level": {"−1.5 to 0 eV": 0.59, "−0.3 to 0 eV": 0.55, "0 to 0.3 eV": 0.64, "0 to 1.5 eV": 1.15}, "shares_at_the_fermi_level_percent": {"Ba 5d": 67, "N 2p": 5, "Rh 4d": 1, "the rest": 27}, "states_at_the_fermi_level_per_eV_per_atom_of_its_element": {"Ba 5d": 0.49, "Rh 4d": 0.049, "N 2p": 0.21}}, "structure": {"cell": {"a": 7.429, "b": 13.516, "c": 7.417, "beta": 110.16}, "sites": [["Ba", "4i", 0.2632, 0, 0.724], ["Ba", "8j", 0.2274, 0.3583, 0.7402], ["Rh", "2a", 0, 0, 0], ["N", "2d", 0, 0.5, 0.5]], "relaxed_in": "r²SCAN+rVV10", "starting_structure": "a calculated one from the Alexandria database"}, "ground_state": {"method": "r²SCAN+rVV10", "program": "our DFT code", "energy_above_hull_meV_per_atom": null, "magnetic_order": "antiferromagnetic", "kind_of_order_is_decided_in_this_method": false}, "notes_on_the_results": {"notes": ["Within 1.5 eV of the Fermi level the density of states, per eV and atom and averaged over about 0.1 eV, is highest (1.72) at +1.40 eV. Within 1.5 eV of the Fermi level it is lowest (0.28) at −1.20 eV.", "The remaining notes are on the crystal's structure and ground state.", "The magnetic order is undecided, since the lowest states are too close to rank with confidence. The spin density's absolute value adds up to 2.34 μB per formula unit, and the moments within atomic spheres, without their signs, to 0.07. Before it's relaxed, this state lies 15.8 meV per atom below the one without spin. DFT often gives a metal weak moments that the real one lacks, so this one's may not be real.", "The lowest ferrimagnetic state lies 0.8 meV per atom above this one, with the full k-points and before either is relaxed.", "The energy above the hull has no value, since the competing phases weren't searched for spins that no one atom holds, which could lower them too. The crystal's state without spin lies at least 73 meV per atom above the hull, by our list of measured and predicted phases in the same method, and perhaps much more."]}, "run_times": {"this_property": ["Our DFT code, r²SCAN+rVV10 single point with density of states, 4 runs (16 atoms, 75 k-points, 500-point k-mesh for the density of states, spin-polarised): 4.5 to 8.1 min each on 16 vCPUs (Intel Xeon), summing to 25 min.", "Of these, the runs added for the analysis of the shells (methods run: r²SCAN+rVV10) used 3.4 vCPU-hours.", "Of these, the runs added for the analysis of the Fermi level (methods run: r²SCAN+rVV10) used 3.4 vCPU-hours.", "A calculation may also rest on runs that weren't added for it."]}}